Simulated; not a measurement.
{"formula": "Pb2As2O5", "space_group": "P2_1/c", "property": "lattice thermal conductivity", "of": {"temperature_K": 600}, "method": {"name": "the phonons' Boltzmann equation with three-phonon, four-phonon and isotope scattering, and wave-like tunnelling between branches, on forces from r²SCAN", "program": "The DFT code, phono3py 4.13 and FourPhonon 1.3, with our own scripts for the force constants", "known_error": "In our tests near 300 K, some in PBEsol, crystals that were too anharmonic for this method or had imaginary modes came out at 0.3 to 4 times the measured value."}, "notes": ["An element's sites are numbered in the order in which the structure lists them.", "Wavevectors q are in the reciprocal axes of the conventional cell.", "The vibrations are calculated without spin–orbit coupling, which can shift them with such heavy atoms.", "The remaining notes are on the crystal's structure and ground state.", "The gap in r²SCAN is typically 20 to 30% too narrow, by our tests.", "With spin–orbit coupling a gap in r²SCAN is usually too narrow, so it needn't be nearer the real one than the gap without."], "caution": "Some of these results are doubtful; see the notes after them.", "structure": {"cell": {"a": 8.614, "b": 5.729, "c": 13.716, "beta": 109.21}, "sites": [["Pb", "4e", 0.1424, 0.1583, 0.1192], ["Pb", "4e", 0.3476, 0.6591, 0.2979], ["As", "4e", 0.1164, 0.127, 0.3699], ["As", "4e", 0.3858, 0.6296, 0.0638], ["O", "4e", 0.0707, 0.0002, 0.6989], ["O", "4e", 0.1802, 0.61, 0.9665], ["O", "4e", 0.2364, 0.0466, 0.2922], ["O", "4e", 0.3452, 0.6658, 0.647], ["O", "4e", 0.379, 0.1201, 0.6384]], "relaxed_in": "r²SCAN", "starting_structure": "a measured one from the Crystallography Open Database"}, "values": {"conductivity_W_per_m_K": null}, "ground_state": {"method": "r²SCAN", "program": "dft", "energy_above_hull_meV_per_atom": 0, "magnetic_order": "none"}, "notes_on_the_results": {"notes": ["The conductivity isn't settled, since at 600 K the calculated widths of its phonons are on average 9.9% of their frequencies, and we trust this perturbation theory only up to 8%. Without four-phonon scattering, whose calculated rates are unsure once they are so high, the mean width would be 6.6%. The fitted force constants give no imaginary phonon.", "The solution itself came to 0.70 W/(m K), as a mean over directions. That and the figures below may be far off, and count as no values. In our tests, crystals that were too anharmonic mostly came out at 0.4 to 0.9 times their measured conductivities, but CuI at 4 times. The force constants were fitted to the forces in 70 randomly displaced supercells, with Born charges found by perturbation theory with r²SCAN.", "By direction, the solution came to 0.68 W/(m K) along a, 0.70 along b and 0.68 along c, and its principal values are 0.63, 0.70 and 0.78. The lowest lies 34° from a.", "The heat capacity is 2.20 MJ/(m³ K). In displacements as large as classical thermal motion's, the cubic forces are 24% of the harmonic ones. The strongest bonds set that figure, which says little of a loosely held atom. Over all the modes, most of which carry little heat, the phonons' widths are on average 9.9% of their frequencies, and would be 6.6% without four-phonon scattering. Four-phonon collisions make 25% of the scattering of those that carry the heat.", "Half of the heat is carried by phonons below 24 cm⁻¹, and nine tenths below 125, in a spectrum that reaches 759 and whose widest gap runs from 500 to 550. Half is carried by free paths of over 13 nm, in modes that hold 0.35% of the heat capacity. Half is carried by phonons that are faster than 1.6 km/s, and half by those that live longer than 8.0 ps. These medians follow whichever modes still carry the heat, so more scattering can raise them.", "By frequency, in steps of 50 cm⁻¹ from zero, the shares of the heat are 85, 5, 2, 1, 1, 0, 0, 1 and 1%, with 4% above 450. By branch, counted from the lowest at each wavevector, the first 6 carry 31, 26, 12, 7, 4 and 1%, and the other 102 together 18%.", "These are the 8 modes with the largest shares of the heat on this mesh of 135 wavevectors, each with its number of equivalent wavevectors, its frequency, speed and lifetime, and their joint share: branch 1 at q = (0, 1/9, 0), ×2, 11 cm⁻¹, 1.6 km/s, 46 ps, 5.1%; branch 4 at q = (0, 0, 1/3), ×2, 27 cm⁻¹, 2.9 km/s, 8.0 ps, 4.2%; branch 2 at q = (0, 1/9, 1/3), ×4, 19 cm⁻¹, 1.7 km/s, 13 ps, 3.5%; branch 1 at q = (1/5, 1/9, −1/3), ×4, 18 cm⁻¹, 1.5 km/s, 17 ps, 3.4%; branch 1 at q = (1/5, 0, 0), ×2, 13 cm⁻¹, 1.6 km/s, 22 ps, 3.3%; branch 2 at q = (1/5, 1/9, 0), ×4, 19 cm⁻¹, 1.8 km/s, 12 ps, 3.2%; branch 3 at q = (0, 1/9, 0), ×2, 16 cm⁻¹, 2.4 km/s, 13 ps, 3.0%; branch 2 at q = (0, 0, 1/3), ×2, 15 cm⁻¹, 1.7 km/s, 17 ps, 3.0%. The modes nearest Γ also stand for the longer waves that the mesh misses, so their shares, and those of the lowest frequencies, depend on the mesh. The four-phonon rates are sampled at random, so the lifetime and share of a mode that is scattered mostly that way can be far off.", "It would be 17% higher without four-phonon scattering, the same with one isotope of each element, and the same by relaxation times. Tunnelling between modes gives 52% of it, or 0.37 W/(m K), which is left out of the shares of the heat above. Our own correction for the longest sound waves, which phono3py's mesh samples poorly, gives 10% of the conductivity. In grains of 100 nm, whose walls scatter every phonon, it is 0.65 W/(m K), or 93% as much. That includes 0.37 W/(m K) of tunnelling, which was calculated again with the walls' scattering added to the modes' widths. Of the heat in those grains, tunnelling aside, half is carried below 26 cm⁻¹ and nine tenths below 197, and the lowest three branches carry 65%. Tunnelling isn't calculated again for the mean values without four-phonon scattering and with one isotope of each element, but is held at 0.37 W/(m K).", "By the fitted force constants, the lowest optical mode at Γ is 26 cm⁻¹, moving the atoms mostly along b, with 76% of its kinetic energy on Pb (41% on Pb1 and 35% on Pb2), 12% on As and 12% on O; and the lowest mode of the waves that double the cell, at q = (0, 0, 1/2), is 20 cm⁻¹, moving the atoms mostly along b, with 70% of its kinetic energy on Pb (37% on Pb1 and 33% on Pb2), 18% on As and 12% on O. Under 40 cm⁻¹ the fit can be off by tens of cm⁻¹, and can hide a weak instability. A mode can be low because its atoms are heavy, so these shares needn't show which atom is held most loosely.", "At 600 K its phonons are strongly damped. Heat then also shifts their frequencies, which is left out, and can change the value by a third or more.", "A separate calculation of its harmonic spectrum, by frozen waves, found no imaginary mode at its own wavevectors.", "The remaining notes are on the crystal's structure and ground state.", "The ground state's band edges weren't searched for again with spin–orbit coupling, so its gap with that may be too wide."]}, "run_times": {"this_property": ["Drawing of randomly displaced supercells: 5 s on 4 vCPUs (Intel Xeon).", "r²SCAN single point, 74 runs: from 9 s (108 atoms, 2 k-points) to 2.0 min (180 atoms, 3 k-points) on 16 vCPUs, summing to 50 min.", "r²SCAN DFPT permittivity and Born charges with their ground state (36 atoms, 18 k-points, further k-points of its own for the field's response): 2.3 min on 4 vCPUs (Intel Xeon 6975P-C).", "phono3py and FourPhonon, phonon Boltzmann transport with three-phonon scattering and randomly sampled four-phonon processes, after a fit of force constants to given forces (36 atoms, 135 three-phonon q-points): 11 min on 16 vCPUs (Intel Xeon).", "Together these used 17 vCPU-hours."]}}